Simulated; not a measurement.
{"formula": "Zr2MnSi2", "space_group": "P4/mbm", "property": "magnetic ground state among collinear orders", "method": {"name": "r²SCAN", "program": "dft", "known_error": "On metals of V to Ni other than oxides and halides in our tests, it told rightly whether a magnet has a net moment or is an antiferromagnet in 82 of 96, made strong magnets' net moments 14% too large on average, and gave moments to 13 of 22 that have no magnetic order. Its competing phases and elements may have used any of our builds. Put on one zero, their energies agreed within 0.13 meV per atom in nine of ten, but about one magnetic run in fifty ended in another state."}, "notes": ["The moments are spins alone, and a site's is that within a sphere whose radius is about 0.4 of its atom's shortest bond.", "Moments that are too large can reverse the polarisation's sign, as they do in iron.", "In our tests r²SCAN made most magnetic metals' net moments too large, a few by over half. A weak moment can be several times too large, and even a large one may not be real."], "caution": "Some of these results are doubtful; see the notes after them.", "values": {"magnetic_order": "ferromagnetic", "kind_of_order_is_decided_in_this_method": true, "net_moment_μB_per_formula_unit": 2.71, "magnetisation_T": 0.37, "site_moments_μB": {"Zr": -0.19, "Mn": 3.42}, "spin_polarisation_at_fermi_level_percent": -39, "list_of_orders": [{"order": "parallel spins", "energy_meV_per_magnetic_atom": 0}, {"order": "spins opposed in none of the Mn–Mn pairs at 3.91 Å, half at 4.67 Å and half at 6.61 Å", "energy_meV_per_magnetic_atom": 37}, {"order": "spins opposed in none of the Mn–Mn pairs at 3.91 Å, 1/4 at 4.67 Å and half at 6.61 Å", "energy_meV_per_magnetic_atom": 38}, {"order": "spins opposed in none of the Mn–Mn pairs at 3.91 Å, half at 4.67 Å and all at 6.61 Å", "energy_meV_per_magnetic_atom": 41}, {"order": "spins opposed in all of the Mn–Mn pairs at 3.91 Å, all at 4.67 Å and none at 6.61 Å", "energy_meV_per_magnetic_atom": 113}]}, "structure": {"cell": {"a": 6.608, "c": 3.91}, "sites": [["Zr", "4g", 0.1742, 0.6742, 0], ["Mn", "2b", 0, 0, 0.5], ["Si", "4h", 0.3721, 0.8721, 0.5]], "relaxed_in": "r²SCAN", "starting_structure": "a calculated one from the Alexandria database"}, "ground_state": {"method": "r²SCAN", "program": "dft", "energy_above_hull_meV_per_atom": 70}, "notes_on_the_results": {"notes": ["By their coarse meshes of k-points, the list's energies can be several meV off.", "The polarisation is averaged over about 0.1 eV, and is negative since it favours the minority spin.", "Another structure of this formula, one built by analogy with a form of Zr₂CoSi₂, in space group C2/m, lies 25 meV per atom below the crystal.", "This is the lowest state found from nine collinear starts. The list's distances and energies, per Mn, are from rougher runs with fewer k-points, on the structure relaxed from parallel spins. With the two compared states relaxed and with the full k-points, the best other state of short period (spins opposed in none of the pairs at 3.91 Å, half at 4.67 Å and all at 6.61 Å) lies 45 meV per Mn higher. An order that turns over less often, as with two layers up and two down, or unevenly, as with one spin in four, lies closer to parallel spins, at +37 meV per Mn in the rougher runs, but isn't counted as the best other state. At least one more order whose period is longer than the shortest in its direction lies closer too, and isn't counted either. The list leaves out further states, from +45 up."]}}